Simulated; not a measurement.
{"formula": "Hf(SeO4)2", "space_group": "P-3m1", "property": "infrared spectrum", "method": {"name": "r²SCAN+rVV10, from the harmonic vibrations at Γ and the Born charges, with the response to a field in r²SCAN", "program": "dft", "known_error": "In our tests of r²SCAN on 200 measured infrared and Raman lines of 41 crystals, half of the frequencies were within 1.6% and nine in ten within 7%, soft ones worst, but no intensity was compared with a measurement."}, "notes": ["By symmetry, the optical modes are 4A1g + 5Eg, seen in Raman spectra alone; 4A2u + 5Eu, seen in infrared spectra alone; and A1u + A2g, seen in neither.", "Only a few kinds of bond are examined in naming a mode's motion, so it may also stretch others.", "The lines are at their harmonic, transverse frequencies, and a negative one is imaginary. Stability away from Γ wasn't calculated. Intensities are areas, averaged over directions and for a mole of the formula as it's written. A relative one has the largest as 100, and is null where symmetry forbids the line. Brackets give the direction of the field that is absorbed. Only the main shares of the kinetic energy are given.", "The values leave out spin–orbit coupling.", "The remaining notes are on the crystal's structure and ground state.", "The gap in r²SCAN+rVV10 is typically 20 to 30% too narrow, by our tests."], "values": {"infrared_active_lines": 9, "strongest_line_cm-1": null, "as_calculated_for_the_unstable_structure": {"strongest_line_cm-1": 827, "its_intensity_km_per_mol": 6235, "total_intensity_km_per_mol": 10090, "highest_polar_longitudinal_frequency_cm-1": 1054, "lines": [{"frequency_cm-1": -50, "symmetry": "Eg", "relative_intensity": null, "raman_active": true, "kinetic_energy": "O 91%", "motion": "turns SeO₄ groups"}, {"frequency_cm-1": 36, "symmetry": "A2g", "relative_intensity": null, "raman_active": false, "kinetic_energy": "O 100%", "motion": "turns SeO₄ groups"}, {"frequency_cm-1": 147, "symmetry": "Eu (⊥ c)", "relative_intensity": 0, "raman_active": false, "kinetic_energy": "O 100%", "motion": "turns SeO₄ groups"}, {"frequency_cm-1": 150, "symmetry": "A1u", "relative_intensity": null, "raman_active": false, "kinetic_energy": "O 100%", "motion": "turns SeO₄ groups"}, {"frequency_cm-1": 178, "symmetry": "Eu (⊥ c)", "relative_intensity": 21, "raman_active": false, "kinetic_energy": "Hf 53%, O 42%"}, {"frequency_cm-1": 191, "symmetry": "Eg", "relative_intensity": null, "raman_active": true, "kinetic_energy": "O 62%, Se 38%", "motion": "shifts SeO₄ groups"}, {"frequency_cm-1": 207, "symmetry": "A1g", "relative_intensity": null, "raman_active": true, "kinetic_energy": "Se 63%, O 37%", "motion": "shifts SeO₄ groups"}, {"frequency_cm-1": 233, "symmetry": "A2u (∥ c)", "relative_intensity": 4, "raman_active": false, "kinetic_energy": "Hf 60%, O 25%, Se 15%"}, {"frequency_cm-1": 301, "symmetry": "Eu (⊥ c)", "relative_intensity": 2, "raman_active": false, "kinetic_energy": "O 98%", "motion": "bends SeO₄ groups"}, {"frequency_cm-1": 335, "symmetry": "Eg", "relative_intensity": null, "raman_active": true, "kinetic_energy": "O 99%", "motion": "bends SeO₄ groups"}, {"frequency_cm-1": 340, "symmetry": "A2u (∥ c)", "relative_intensity": 5, "raman_active": false, "kinetic_energy": "O 69%, Se 30%", "motion": "bends SeO₄ groups"}, {"frequency_cm-1": 399, "symmetry": "A1g", "relative_intensity": null, "raman_active": true, "kinetic_energy": "O 84%, Se 16%", "motion": "bends SeO₄ groups"}, {"frequency_cm-1": 402, "symmetry": "Eu (⊥ c)", "relative_intensity": 3, "raman_active": false, "kinetic_energy": "O 47%, Se 45%", "motion": "bends SeO₄ groups"}, {"frequency_cm-1": 404, "symmetry": "Eg", "relative_intensity": null, "raman_active": true, "kinetic_energy": "O 61%, Se 39%", "motion": "bends SeO₄ groups"}, {"frequency_cm-1": 827, "symmetry": "Eu (⊥ c)", "relative_intensity": 100, "raman_active": false, "kinetic_energy": "O 86%", "motion": "stretches Se–O antisymmetrically"}, {"frequency_cm-1": 842, "symmetry": "Eg", "relative_intensity": null, "raman_active": true, "kinetic_energy": "O 87%", "motion": "stretches Se–O antisymmetrically"}, {"frequency_cm-1": 940, "symmetry": "A2u (∥ c)", "relative_intensity": 19, "raman_active": false, "kinetic_energy": "O 96%", "motion": "stretches Se–O"}, {"frequency_cm-1": 980, "symmetry": "A1g", "relative_intensity": null, "raman_active": true, "kinetic_energy": "O 93%", "motion": "stretches Se–O"}, {"frequency_cm-1": 995, "symmetry": "A2u (∥ c)", "relative_intensity": 7, "raman_active": false, "kinetic_energy": "O 83%, Se 17%", "motion": "stretches Se–O antisymmetrically"}, {"frequency_cm-1": 1039, "symmetry": "A1g", "relative_intensity": null, "raman_active": true, "kinetic_energy": "O 86%", "motion": "stretches Se–O"}]}}, "structure": {"cell": {"a": 5.508, "c": 6.041}, "sites": [["Hf", "1a", 0, 0, 0], ["Se", "2d", "1/3", "2/3", 0.3022], ["O", "2d", "1/3", "2/3", 0.5655], ["O", "6i", 0.1741, 0.8259, 0.1965]], "relaxed_in": "r²SCAN+rVV10", "starting_structure": "a calculated one from the Alexandria database"}, "ground_state": {"method": "r²SCAN+rVV10", "program": "dft", "energy_above_hull_meV_per_atom": 31, "magnetic_order": "none"}, "notes_on_the_results": {"notes": ["No line or strength counts as a value, since the structure is unstable.", "The Born charges, as means over directions and each element's atoms, are 6.26 for Hf, 4.35 for Se and −1.87 for O. A line's dipole needn't follow from the mean Born charges, since their principal values run from −4.29 to −0.99 for O.", "An imaginary frequency means that in r²SCAN+rVV10 the crystal would distort along that vibration. Moving the atoms along the vibration at 50i cm⁻¹ would lower the space group to C2/m, or further, depending on how its components are combined."]}, "run_times": {"this_property": ["r²SCAN+rVV10 finite-difference Γ-point phonons with their ground state (11 atoms, 4×4×4 k-mesh): 31 s on 16 vCPUs (Intel Xeon).", "r²SCAN DFPT permittivity and Born charges with their ground state (11 atoms, 4×4×4 k-mesh, further k-points of its own for the field's response): 13 s on 16 vCPUs (Intel Xeon).", "Together these used 12 vCPU-minutes."]}}